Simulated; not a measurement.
{"formula": "C6H14ClNO3Zn", "space_group": "P-1", "property": "relaxed structure and formation energy", "method": {"name": "r²SCAN+rVV10", "program": "dft", "known_error": "On molecular and organic crystals with hydrogen in our tests, none with a Hubbard U, it put 14 formation energies 0.1 eV per atom below their measured enthalpies, and made volumes 5% too small, on average. Its competing phases and elements may have used any of our builds. Put on one zero, their energies agreed within 0.13 meV per atom in nine of ten, but about one magnetic run in fifty ended in another state."}, "notes": ["The hull is built from a list of measured and predicted phases of these elements, in the same method. Most of those were relaxed by a learned potential and then loosely by DFT, which in a few left the potential's cell as it was.", "The formation energy leaves out zero-point energy, which matters with so much hydrogen.", "The cohesive energy is relative to free atoms, and not to free molecules.", "An organic compound can lie far above the hull and still keep, since its bonds change only over high barriers.", "The groups are judged by their atoms' distances, and leave out bonds to metals.", "A label such as H1 counts that element's sites, in the structure's order.", "The formation energy is relative to N₂ molecules, H₂ molecules, hcp Zn, graphite, O₂ molecules and Cl₂ molecules.", "Our list of phases has no other structure of this formula, so none was compared.", "In a crystal of molecules, the gap in r²SCAN+rVV10 was typically 35 to 45% narrower than by G₀W₀ in our tests."], "structure": {"cell": {"a": 7.28, "b": 7.918, "c": 8.223, "alpha": 89.15, "beta": 76.48, "gamma": 74.9}, "sites": [["N", "2i", 0.1509, 0.215, 0.2652], ["H", "2i", 0.0452, 0.9365, 0.6534], ["H", "2i", 0.0734, 0.7599, 0.5115], ["H", "2i", 0.0508, 0.4832, 0.3276], ["H", "2i", 0.1827, 0.8501, 0.2446], ["H", "2i", 0.231, 0.5505, 0.6938], ["H", "2i", 0.2206, 0.5426, 0.9695], ["H", "2i", 0.2328, 0.8653, 0.9685], ["H", "2i", 0.2424, 0.3722, 0.4215], ["H", "2i", 0.3019, 0.0323, 0.4143], ["H", "2i", 0.3391, 0.7284, 0.6679], ["H", "2i", 0.3445, 0.5617, 0.183], ["H", "2i", 0.443, 0.8028, 0.1756], ["H", "2i", 0.4487, 0.0928, 0.2314], ["H", "2i", 0.4795, 0.3407, 0.1431], ["Zn", "2i", 0.1371, 0.2169, 0.0069], ["C", "2i", 0.0441, 0.7994, 0.6445], ["C", "2i", 0.1888, 0.3811, 0.3066], ["C", "2i", 0.2036, 0.691, 0.7237], ["C", "2i", 0.3051, 0.9032, 0.1844], ["C", "2i", 0.3097, 0.0618, 0.2825], ["C", "2i", 0.3332, 0.4298, 0.1607], ["O", "2i", 0.1531, 0.7211, 0.9005], ["O", "2i", 0.2707, 0.4198, 0.0098], ["O", "2i", 0.2843, 0.9538, 0.0201], ["Cl", "2i", 0.1785, 0.2022, 0.7269]], "relaxed_in": "r²SCAN+rVV10", "before_relaxation": {"source": "a measured one from the Crystallography Open Database", "space_group": "P-1", "cell": {"a": 7.401, "b": 8.016, "c": 8.291, "alpha": 89.41, "beta": 77.54, "gamma": 74.66}, "sites": [["N", "2i", 0.154, 0.2135, 0.2612], ["H", "2i", 0.0401, 0.9233, 0.6537], ["H", "2i", 0.0602, 0.7617, 0.5326], ["H", "2i", 0.0703, 0.4706, 0.3317], ["H", "2i", 0.1957, 0.8582, 0.2419], ["H", "2i", 0.2129, 0.5667, 0.7], ["H", "2i", 0.226, 0.512, 0.985], ["H", "2i", 0.238, 0.887, 0.981], ["H", "2i", 0.2479, 0.3631, 0.4049], ["H", "2i", 0.2993, 0.0361, 0.3981], ["H", "2i", 0.317, 0.7196, 0.6821], ["H", "2i", 0.338, 0.5468, 0.1835], ["H", "2i", 0.4245, 0.8103, 0.1746], ["H", "2i", 0.4364, 0.0861, 0.2384], ["H", "2i", 0.4611, 0.3481, 0.1516], ["Zn", "2i", 0.1364, 0.2169, 0.0058], ["C", "2i", 0.037, 0.8007, 0.65], ["C", "2i", 0.1922, 0.3776, 0.3056], ["C", "2i", 0.1946, 0.6907, 0.7281], ["C", "2i", 0.3035, 0.9031, 0.1838], ["C", "2i", 0.311, 0.0608, 0.2796], ["C", "2i", 0.331, 0.4276, 0.1624], ["O", "2i", 0.1477, 0.719, 0.9034], ["O", "2i", 0.2665, 0.4182, 0.013], ["O", "2i", 0.2771, 0.9542, 0.0223], ["Cl", "2i", 0.1753, 0.2022, 0.7284]]}}, "values": {"formation_energy_eV_per_atom": -0.455, "energy_above_hull_meV_per_atom": 157, "cohesive_energy_eV_per_atom": 4.12, "band_gap_eV": 5.28, "gap_is_direct": false, "least_direct_gap_eV": 5.29, "density_g_per_cm3": 1.86, "volume_Å3_per_atom": 8.55, "magnetic_order": "none", "covalent_groups_of_non_metals_per_formula_unit": {"C6H14NO3": 1}, "dimensions_of_bonding": 0, "is_polar": false, "nearest_neighbours_Å": {"H–O": 1.02, "H–C": 1.09, "C–O": 1.42, "N–C": 1.47, "Zn–O": 2.0, "Zn–Cl": 2.25}, "neighbours": {"N": "3 C at 1.47 Å and 1 Zn at 2.15 Å", "H1, H2, H3, H4, H5, H8, H9, H10, H11, H12, H13 and H14": "1 C at 1.09 to 1.10 Å", "H6 and H7": "1 O at 1.02 Å, facing 1 O at 1.52 to 1.57 Å (O–H···O 176 to 177°)", "Zn": "3 O (1 at 2.00 and 2 at 2.09 Å), 1 N at 2.15 Å and 1 Cl at 2.25 Å [ZnO₃NCl trigonal bipyramid]", "C1, C2 and C5": "2 H at 1.09 to 1.10 Å (108° apart), 1 N at 1.47 Å and 1 C at 1.51 to 1.52 Å (N–C–C 110 to 111°)", "C3, C4 and C6": "2 H at 1.09 to 1.10 Å (107 to 109° apart), 1 O at 1.42 to 1.43 Å and 1 C at 1.51 to 1.52 Å (O–C–C 109 to 111°)", "O1": "1 C at 1.42 Å and 1 Zn at 2.00 Å (C–O–Zn 112°)", "O2 and O3": "1 H at 1.02 Å, 1 C at 1.43 Å and 1 Zn at 2.09 Å (C–O–Zn 112 to 115°)", "Cl": "1 Zn at 2.25 Å"}, "lowest_mixture_of_other_formulas": [{"formula": "CH4", "space_group": "I-43m", "share_of_atoms": 0.288, "formation_energy_eV_per_atom": -0.258, "structure_is_from": "the Materials Project"}, {"formula": "H2O", "space_group": "R-3", "share_of_atoms": 0.231, "formation_energy_eV_per_atom": -1.067, "structure_is_from": "the Materials Project"}, {"formula": "NH4Cl", "space_group": "P-43m", "share_of_atoms": 0.231, "formation_energy_eV_per_atom": -0.706, "structure_is_from": "the Materials Project"}, {"formula": "C", "share_of_atoms": 0.173}, {"formula": "ZnO", "space_group": "P6_3mc", "share_of_atoms": 0.077, "formation_energy_eV_per_atom": -1.665, "structure_is_from": "the Materials Project"}], "energy_above_that_mixture_meV_per_atom": 157}, "measured": ["Measured at 150 K: a = 7.401 Å, b = 8.016 Å, c = 8.291 Å, α = 89.41°, β = 77.54° and γ = 74.66° (Lutz and Bakker, Acta Crystallographica E, 2003; COD 2201794). The relaxed volume is 3.9% smaller. In the measured cell, the relaxed fractional coordinates put every atom but H within 0.07 Å of its measured place, and every H within 0.28 Å. A measured place of H is often rough, above all where it was found with X-rays, which hardly see H and put it too near the atom that it is bonded to.", "Measured: volume 8.90 Å³/atom (150 K, diffraction)."], "notes_on_the_results": {"notes": ["DFT reaches this structure both by itself and after a learned potential has taken the relaxation's first steps. No distortion of lower symmetry was looked for, except any that an order of spins or orbitals brings, so the crystal may be unstable against one.", "The strongest bonds, judged by their lengths, form separate ZnC₆O₃NH₁₄Cl groups, and the shortest contact between those is H–O at 1.52 Å. Between atoms other than H it is O–O at 2.54 Å.", "The relaxed crystal is itself among the listed phases, and the Materials Project or the COD lists a sample in its space group.", "No moments survive from a start with parallel spins.", "The band gap is indirect, from the zone-boundary point k = (0.5, 0, 0) to Γ. The least direct gap lies at a point near k = (0.28, 0.06, −0.02). Here k is in the reciprocal axes of the conventional cell."]}, "run_times": {"relaxation_and_ground_state": ["The learned potential PET-MAD, first guess at the structure, which DFT may not use (52 atoms): 22 s on 4 vCPUs (Intel Xeon).", "r²SCAN+rVV10 single point, 2 runs (52 atoms, 3×3×3 k-mesh, spin-polarised): 8 to 10 s each on 16 vCPUs (AMD EPYC).", "r²SCAN+rVV10 relaxation, 3 runs (52 atoms): from 16 s (96 k-points, 2 steps) to 53 s (18 k-points, 6 steps) on 16 vCPUs, summing to 88 s.", "r²SCAN+rVV10 relaxation (52 atoms, 18 k-points, 9 steps): 49 s on 4 vCPUs (Intel Xeon 6975P-C).", "r²SCAN+rVV10 single point with band energies, 3 runs (52 atoms, 24 k-points): from 6 s (bands at 32 k-points) to 13 s (bands at 120 k-points) on 16 vCPUs (AMD EPYC), summing to 25 s.", "Together these used 40 vCPU-minutes."]}}